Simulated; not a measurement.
{"title": "Ge₂H₆(g) → GeH₃* + GeH₃*, at the two atoms of one dimer (bare Si and bare Si) on otherwise H-covered Si(001)-2×1, with one C atom in the nearest like top site that isn't bonded to the site", "sort": "dissociative adsorption", "process": "epitaxy on Si from the vapour, or its doping, pretreatment or contamination", "equation": "Ge₂H₆(g) → GeH₃* + GeH₃*", "surface": "H-covered Si(001)-2×1, with one C atom in the nearest like top site that isn't bonded to the site: rows of dimers, eight to a cell. Each dangling bond bears H, except at the reacting site. The site is the two atoms of one dimer (Si and Si), which are bare. What it costs to uncover a site isn't counted. In the equation, * marks a group on the surface.", "molecules": ["digermane"], "series": [{"series": "dissociative adsorption, as a guest atom changes (reaction: Ge₂H₆(g) → GeH₃* + GeH₃*; crystal: Si; face: (001)-2×1; cover of the other sites: H; at the two atoms of one dimer (bare Si and bare Si))", "what_changes": "a guest atom", "here": "with one C atom in the nearest like top site that isn't bonded to the site"}, {"series": "dissociative adsorption, as the reaction changes (crystal: Si; face: (001)-2×1; cover of the other sites: H; a guest atom: with one C atom in the nearest like top site that isn't bonded to the site; at the two atoms of one dimer (bare Si and bare Si))", "what_changes": "the reaction", "here": "Ge₂H₆(g) → GeH₃* + GeH₃*"}], "method": {"slab": "The slab has 7 atomic layers, and was built at the bulk's r²SCAN+rVV10 lattice constants. Its lowest two layers are held, as is the underside's ending of H. The top's reconstruction and cover were chosen, and weren't tested against others. For this record DFT relaxed all but the 64 held atoms of the slab's 158 (Si₁₁₁CH₄₆), in a periodic cell of 15.37 by 15.37 Å at 90° (2.36 nm²) that is 27.5 Å high.", "dft": "Plane-wave PAW DFT in our DFT code, with a cutoff of 510 eV (around which the plane waves fade out), the single k-point (0.25, 0.25), Gaussian smearing of 0.02 eV and a dipole correction. Each gas is one molecule in a box, at the same cutoff. Structures were converged on r²SCAN+rVV10's own forces, to 0.03 eV/Å unless a doubt says otherwise, by our optimiser, in which a learned potential only chooses the next point. Each energy is then a single point with a search for lower electronic states, magnetic ones included. The values in HSE06-D3(BJ), rev-vdW-DF2 and RPBE are such single points on r²SCAN+rVV10's structures, and not those methods' own minima or saddles. RPBE has no dispersion term, so can put a state that dispersion binds, as it does a large adsorbed molecule, far too high.", "search": "Paths were searched with the potential PET-MAD (PET-MAD-S 1.6, learned from r²SCAN without spin), with D3(BJ) added. From 2 choices of reacting atoms it relaxed 100 poses with the bonds half made, tried to climb from 8 of them to saddles, and drove the bonds from 10 other starts, and found 10 paths, repeats included. 3 of the lowest paths were then tried in DFT. The record gives one that runs downhill from the gas if there is one, and otherwise the lowest, preferring those without side reactions. Each saddle has a negative curvature in DFT, and was followed down on both sides. A lower path, or another reaction altogether, may exist. Any barrier between the gas and the path's start wasn't searched for in DFT.", "clusters": "A value “on a cluster” is the slab's in HSE06-D3(BJ), plus the named method's less HSE06-D3(BJ)'s on H18Ge2Si9, which is cut from each structure around the reacting atoms, with H on its 12 cut bonds. A gas is its own cluster. Those runs are our DFT code's, all-electron and scalar-relativistic, with the functionals in x2c-TZVPPall with added diffuse functions, and with no counterpoise correction. Whatever the cluster leaves out, such as most of a molecule's binding by dispersion, stays the hybrid's. As a test of the cut, the change from r²SCAN+rVV10 to HSE06-D3(BJ) in the barrier differs by 0.01 eV between cluster and slab, or 2% of that value.", "zero_point_terms": "They are harmonic, from the vibrations of 14 atoms at and around the reacting bonds, with all the others held. Each is for r²SCAN+rVV10's own states, and needn't suit a method whose value is between others.", "warnings": "The optimiser's points go through the program's interface for dynamics, which can warn of a trajectory's energy whenever the search jumps to an unrelated structure. A real change of electronic state at a given structure shows against its single point, and is then listed as a doubt."}, "known_errors": ["This sort of step missed our check against measurements. Against 3 measured activation energies of hydrides' and HCl's sticking on Si(001) and Ge(001), with zero-point terms added and the lowest of our mechanisms for each, r²SCAN+rVV10 was off by 0.33 eV on average (98% of their mean size), and too low in each. On the same structures the error was 0.26 eV (77%) in HSE06-D3(BJ), 0.21 eV (62%) in rev-vdW-DF2, 0.19 eV (57%) in RPBE. An apparent activation energy of sticking is only a rough measure of the saddle's energy from the gas.", "In 94 random steps of this kind, a second search with two to four times the tries found a path more than 0.1 eV lower, or one with no barrier, in 6, where barriers averaged 1.0 eV. Six slower ones hadn't ended, and neither search can find a mechanism that wasn't among its routes.", "On our structures, mostly of non-metals, VASP's single points repeated 133 of r²SCAN+rVV10's barriers to 0.008 eV on average (1% of their mean size), and 159 reaction energies to 0.012 eV (1%). A finer k-mesh moved such values by under 0.01 eV on average (under 1%), and by 0.17 eV at most.", "Energies are electronic ones, extrapolated to no smearing, with no zero-point, thermal or entropy terms and no spin–orbit coupling. They hold for this slab and coverage, and the slab's size wasn't varied for this case."], "doubts": ["Some of these results are doubtful; see the notes after them."], "reacting_bonds": {"site_and_mechanism": "GeH₃ goes to a surface Si atom and GeH₃ to the other", "bonds_to_form": ["Ge159–Si12", "Ge160–Si11"], "bonds_to_break": ["Ge159–Ge160"]}, "outcome": "One saddle was found on the path.", "values": [{"quantity": "barrier", "definition": "The energy of the saddle less that of the path's start.", "eV": {"r²SCAN+rVV10": 0.5, "HSE06-D3(BJ)": 0.57, "rev-vdW-DF2": 0.45, "RPBE": 0.48, "ωB97M-V on a cluster": 0.78}, "agreement": "The slab's 3 methods with dispersion span 0.12 eV, or 24% of r²SCAN+rVV10's value.", "zero_point_term_to_add_eV": {"r²SCAN+rVV10": -0.08}}, {"quantity": "saddle's energy from the gas", "definition": "The energy of the saddle less that of the reactants apart. It's negative where the saddle lies below the gas's level.", "eV": {"r²SCAN+rVV10": 0.04, "HSE06-D3(BJ)": -0.06, "rev-vdW-DF2": 0.0, "RPBE": 0.54, "ωB97M-V on a cluster": 0.21}, "agreement": "The slab's 3 methods with dispersion disagree on the sign, and span 0.10 eV. RPBE, without dispersion, has the same sign as r²SCAN+rVV10.", "zero_point_term_to_add_eV": {"r²SCAN+rVV10": -0.06}}, {"quantity": "reverse barrier, with further reactions", "definition": "The energy of the saddle less that of the path's end. It isn't that of the equation as written, since other bonds have changed too (in the path's end, Si11–H161 formed).", "eV": {"r²SCAN+rVV10": 1.43, "HSE06-D3(BJ)": 1.52, "rev-vdW-DF2": 1.38, "RPBE": 1.24, "ωB97M-V on a cluster": 1.76}, "agreement": "The slab's 3 methods with dispersion span 0.14 eV, or 10% of r²SCAN+rVV10's value.", "zero_point_term_to_add_eV": {"r²SCAN+rVV10": -0.04}}, {"quantity": "largest rise", "definition": "Each method's own largest rise from one state to a later one, between the reactants and the products, among the states that it calculated. In r²SCAN+rVV10 it's from the path's start to the saddle.", "eV": {"r²SCAN+rVV10": 0.5, "HSE06-D3(BJ)": 0.57, "rev-vdW-DF2": 0.45, "RPBE": 0.54, "ωB97M-V on a cluster": 0.78}, "agreement": "The slab's 3 methods with dispersion span 0.12 eV, or 24% of r²SCAN+rVV10's value.", "zero_point_term_to_add_eV": {"r²SCAN+rVV10": -0.08}}, {"quantity": "adsorption energy", "definition": "The energy of the path's start less that of the reactants apart. It's negative where the gas binds, before it reacts. Only places near the reacting sites were searched.", "eV": {"r²SCAN+rVV10": -0.47, "HSE06-D3(BJ)": -0.63, "rev-vdW-DF2": -0.45, "RPBE": 0.06, "ωB97M-V on a cluster": -0.56}, "agreement": "The slab's 3 methods with dispersion agree on the sign, and span 0.18 eV, or 38% of r²SCAN+rVV10's value. RPBE, without dispersion, has the opposite sign to r²SCAN+rVV10.", "zero_point_term_to_add_eV": {"r²SCAN+rVV10": 0.02}}, {"quantity": "reaction energy, with further reactions", "definition": "The energy of the path's end less that of the reactants apart. It's negative where the step releases energy. The product is the minimum in which this path ends, and may not be the lowest. It isn't that of the equation as written, since other bonds have changed too (in the path's end, Si11–H161 formed).", "eV": {"r²SCAN+rVV10": -1.4, "HSE06-D3(BJ)": -1.58, "rev-vdW-DF2": -1.39, "RPBE": -0.69, "ωB97M-V on a cluster": -1.54}, "agreement": "The slab's 3 methods with dispersion agree on the sign, and span 0.19 eV, or 14% of r²SCAN+rVV10's value. RPBE, without dispersion, has the same sign as r²SCAN+rVV10.", "zero_point_term_to_add_eV": {"r²SCAN+rVV10": -0.02}}, {"quantity": "reaction energy to the lowest product found", "definition": "The same equation's energy, to the lowest product of a separate search over sites and conformers, which a learned potential proposed and DFT relaxed. No path to that product was calculated. This case's series take this value. Its route or site, before it relaxed: GeH₃ goes to a surface Si atom and GeH₃ to the other. In it Si11 is bonded to Ge160, Si27, Si12 and Si23; Si12 is bonded to Si24, Si28, Ge159 and Si11; Ge159 is bonded to H166, H164, H165 and Si12; Ge160 is bonded to H162, H163, H161 and Si11.", "eV": {"r²SCAN+rVV10": -2.66, "HSE06-D3(BJ)": -2.86, "rev-vdW-DF2": -2.46, "RPBE": -1.88}, "agreement": "The slab's 3 methods with dispersion agree on the sign, and span 0.40 eV, or 15% of r²SCAN+rVV10's value. RPBE, without dispersion, has the same sign as r²SCAN+rVV10."}], "rate_constants": {"about": "log₁₀ of rates in s⁻¹ over one saddle at one site, by harmonic transition-state theory. Each takes its method's energies, and r²SCAN+rVV10's quantum vibrations of the atoms that the zero-point terms cover, with those under 50 cm⁻¹ raised to that. The spread is that of the methods with dispersion. It isn't the whole error, since tunnelling, other paths, anharmonic motion and the other atoms' entropy are left out. None is given where a barrier is too low for the theory, or from a molecule that the method binds by under 3kT. They haven't been checked against measurements, and aren't rates of growth or etching.", "tables": [{"of": "From the gas over the saddle. It's for a free site and an ideal gas at 1 Torr, and holds while adsorbed molecules mostly desorb again. None is given where they would mostly fill the site.", "rates": [{"celsius": 400, "log10_per_second": {"r²SCAN+rVV10": 1.3, "HSE06-D3(BJ)": 2.0, "rev-vdW-DF2": 1.6, "RPBE": -2.5, "ωB97M-V on a cluster": 0.0}, "spread_in_decades": 2.0}, {"celsius": 600, "log10_per_second": {"r²SCAN+rVV10": 1.4, "HSE06-D3(BJ)": 2.0, "rev-vdW-DF2": 1.7, "RPBE": -1.5, "ωB97M-V on a cluster": 0.4}, "spread_in_decades": 1.6}, {"celsius": 800, "log10_per_second": {"r²SCAN+rVV10": 1.6, "HSE06-D3(BJ)": 2.1, "rev-vdW-DF2": 1.8, "RPBE": -0.8, "ωB97M-V on a cluster": 0.8}, "spread_in_decades": 1.3}, {"celsius": 1000, "log10_per_second": {"r²SCAN+rVV10": 1.7, "HSE06-D3(BJ)": 2.1, "rev-vdW-DF2": 1.9, "RPBE": -0.3, "ωB97M-V on a cluster": 1.0}, "spread_in_decades": 1.1}]}, {"of": "From the path's start over the saddle. The molecule can desorb instead, so this doesn't rank gases by how readily they react.", "rates": [{"celsius": 400, "log10_per_second": {"r²SCAN+rVV10": 9.3, "HSE06-D3(BJ)": 8.9, "rev-vdW-DF2": 9.8, "RPBE": null, "ωB97M-V on a cluster": 7.3}, "spread_in_decades": 2.5}, {"celsius": 600, "log10_per_second": {"r²SCAN+rVV10": 10.1, "HSE06-D3(BJ)": 9.8, "rev-vdW-DF2": 10.4, "RPBE": null, "ωB97M-V on a cluster": 8.5}, "spread_in_decades": 1.9}, {"celsius": 800, "log10_per_second": {"r²SCAN+rVV10": 10.6, "HSE06-D3(BJ)": 10.3, "rev-vdW-DF2": 10.9, "RPBE": null, "ωB97M-V on a cluster": 9.3}, "spread_in_decades": 1.6}, {"celsius": 1000, "log10_per_second": {"r²SCAN+rVV10": 10.9, "HSE06-D3(BJ)": 10.7, "rev-vdW-DF2": 11.2, "RPBE": null, "ωB97M-V on a cluster": 9.9}, "spread_in_decades": 1.3}]}]}, "states": {"about": "All of these are r²SCAN+rVV10's, unless a key names another method. An atom's number is its place in the cell, and a bonded neighbour is any atom within about 1.3 times the sum of the covalent radii, which at a saddle can be a mere contact. Energies count from the surface before the step, with any arriving gas far away. An imaginary wavenumber is from DFT's curvature along a direction that the optimiser's model gave, so its size is a lower limit. Stiff vibrations are the harmonic ones above 1300 cm⁻¹, of the atoms around the reacting bonds alone. Bader's charges are left out where their basins were doubtful, and on a slab with covalent bonds between like atoms, where their signs can mislead. Löwdin's are on another scale, and are too positive by the electrons that their orbitals miss, as their mean shows. A slab's gap and edges are those of the whole thin slab at its k-points, surface states and underside included, so they aren't the material's own. Those points omit Γ, so they can overstate even the slab's gap, and serve only to compare states. Where a molecule has no bound empty level, its LUMO is a state of its box. The dipole is the whole cell's, and is positive where its positive end is on top.", "in_order": [{"state": "the surface before the step", "is": "a minimum", "bonded_neighbours_Å": {"Si11": "Si12 2.28, Si27 2.38, Si23 2.38", "Si12": "Si11 2.28, Si24 2.36, Si28 2.38"}, "loewdin_charges_e": {"Si11": 0.17, "Si12": -0.13, "mean of all atoms": 0.04}, "gap_eV": {"r²SCAN+rVV10": 1.09, "HSE06-D3(BJ)": 1.47}, "band_edges_from_the_vacuum_eV": {"r²SCAN+rVV10": {"highest_filled": -5.07, "lowest_empty": -3.98}, "HSE06-D3(BJ)": {"highest_filled": -5.24, "lowest_empty": -3.77}}, "dipole_e_Å": 0.2}, {"state": "the arriving gas", "is": "a molecule of Ge₂H₆", "lengths_Å": {"Ge159–Ge160": 2.4}, "stiff_vibrations_per_cm": [2136, 2141, 2145, 2146, 2155, 2156], "bonded_neighbours_Å": {"Ge159": "H166 1.52, H165 1.52, H164 1.52, Ge160 2.40", "Ge160": "H162 1.52, H163 1.52, H161 1.52, Ge159 2.40"}, "loewdin_charges_e": {"Ge159": 0.28, "Ge160": 0.28, "mean of all atoms": 0.04}, "homo_lumo_gap_eV": {"r²SCAN+rVV10": 6.99, "HSE06-D3(BJ)": 7.16}}, {"state": "the path's start", "is": "a minimum", "energy_eV": -0.47, "lengths_Å": {"Ge159–Si12": 3.84, "Ge160–Si11": 3.07, "Ge159–Ge160": 2.41}, "stiff_vibrations_per_cm": [1689, 2099, 2123, 2157, 2178, 2193], "bonded_neighbours_Å": {"Si11": "H161 1.79, Si12 2.37, Si23 2.40, Si27 2.40", "Si12": "Si11 2.37, Si24 2.38, Si28 2.40", "Ge159": "H164 1.52, H165 1.52, H166 1.53, Ge160 2.41", "Ge160": "H162 1.52, H163 1.53, H161 1.61, Ge159 2.41"}, "loewdin_charges_e": {"Si11": 0.21, "Si12": -0.23, "Ge159": 0.31, "Ge160": 0.38, "mean of all atoms": 0.04}, "gap_eV": {"r²SCAN+rVV10": 1.41, "HSE06-D3(BJ)": 1.84}, "dipole_e_Å": 0.66, "other_bonds_since_the_reactants": "Si11–H161 formed"}, {"state": "the saddle", "is": "a saddle", "energy_eV": 0.04, "lengths_Å": {"Ge159–Si12": 2.73, "Ge160–Si11": 3.04, "Ge159–Ge160": 2.54}, "angles_deg": {"Ge160–Ge159–Si12": 81, "Ge159–Ge160–Si11": 93}, "imaginary_wavenumber_per_cm": 161, "stiff_vibrations_per_cm": [1428, 1807, 1950, 2010, 2033, 2134], "bonded_neighbours_Å": {"Si11": "H161 1.67, Si12 2.36, Si27 2.39, Si23 2.39", "Si12": "Si24 2.35, Si11 2.36, Si28 2.37, Ge159 2.73", "Ge159": "H165 1.52, H164 1.54, H166 1.58, Ge160 2.54, Si12 2.73", "Ge160": "H162 1.55, H163 1.56, H161 1.73, Ge159 2.54"}, "loewdin_charges_e": {"Si11": 0.16, "Si12": -0.08, "Ge159": 0.27, "Ge160": 0.3, "mean of all atoms": 0.04}, "gap_eV": {"r²SCAN+rVV10": 1.28, "HSE06-D3(BJ)": 1.67}, "dipole_e_Å": 0.23, "other_bonds_since_the_reactants": "Si11–H161 formed"}, {"state": "the path's end", "is": "a minimum", "energy_eV": -1.4, "lengths_Å": {"Ge159–Si12": 2.37, "Ge160–Si11": 2.9, "Ge159–Ge160": 4.37}, "stiff_vibrations_per_cm": [1488, 1863, 1880, 2117, 2129, 2140], "bonded_neighbours_Å": {"Si11": "H161 1.63, Si23 2.39, Si12 2.40, Si27 2.41, Ge160 2.90", "Si12": "Si24 2.35, Si28 2.36, Si11 2.40, Ge159 2.37", "Ge159": "H166 1.52, H165 1.53, H164 1.53, Si12 2.37", "Ge160": "H162 1.59, H163 1.59, H161 1.73, Si11 2.90"}, "loewdin_charges_e": {"Si11": 0.22, "Si12": 0.04, "Ge159": 0.25, "Ge160": 0.07, "mean of all atoms": 0.04}, "gap_eV": {"r²SCAN+rVV10": 1.89, "HSE06-D3(BJ)": 2.35}, "dipole_e_Å": 0.11, "other_bonds_since_the_reactants": "Si11–H161 formed"}]}, "structures": {"about": "Positions in Å of the reacting groups and the atoms that hold them, with the vacuum along +z. The slab is periodic in its plane, so two bonded atoms may be printed a cell apart. The minima and saddles are r²SCAN+rVV10's.", "the path's start": "Si11 8.66 7.54 14.68; Si12 10.96 7.65 15.26; Si23 7.90 5.49 13.71; Si24 11.35 5.81 13.80; Si27 7.80 9.59 13.76; Si28 11.40 9.52 13.82; Ge159 9.58 8.80 18.66; Ge160 8.12 7.16 17.68; H161 7.73 7.69 16.20; H162 8.70 5.77 17.44; H163 6.72 7.04 18.29; H164 10.90 8.14 19.04; H165 9.79 9.92 17.67; H166 8.88 9.32 19.91", "the saddle": "Si11 8.51 7.55 14.77; Si12 10.85 7.66 15.07; Si23 7.89 5.49 13.72; Si24 11.37 5.76 13.77; Si27 7.79 9.60 13.78; Si28 11.41 9.58 13.80; Ge159 11.27 7.62 17.76; Ge160 8.80 7.05 17.75; H161 8.00 7.68 16.35; H162 8.68 5.55 17.36; H163 7.73 7.20 18.88; H164 12.56 6.82 17.48; H165 11.51 9.12 17.89; H166 11.07 7.14 19.26", "the path's end": "Si11 8.41 7.53 14.89; Si12 10.81 7.67 14.99; Si23 7.89 5.51 13.72; Si24 11.37 5.74 13.76; Si27 7.78 9.56 13.77; Si28 11.41 9.60 13.77; Ge159 11.61 7.69 17.22; Ge160 7.36 6.71 17.47; H161 7.86 7.94 16.37; H162 8.58 5.80 17.02; H163 6.39 6.05 16.40; H164 13.07 8.13 17.23; H165 10.81 8.68 18.06; H166 11.51 6.31 17.86"}, "notes_on_the_results": {"doubts": ["At the path's end one of a fragment's own H atoms bridges to its site. The equation's product has no such bridge, and the way on to it wasn't calculated.", "By the path's end, Si11–H161 formed too. The equation doesn't show that, and the energies include it.", "Another proposed path, which might be lower, came to nothing in DFT. It reacted in another way first."]}, "run_times": ["relaxations with the learned potential PET-MAD and D3(BJ) (158 atoms): 54 s on 8 vCPUs (AMD EPYC).", "search for the step's paths with the learned potential PET-MAD and D3(BJ) (166 atoms): 1,666 s on 16 vCPUs (Intel Xeon).", "r²SCAN+rVV10 relaxation in our DFT code, with the learned potential PET-MAD choosing the steps, 8 runs (158 to 166 atoms): 53 to 123 s each on 16 vCPUs (AMD EPYC).", "r²SCAN+rVV10 single point in our DFT code, with a search for lower electronic states, 11 runs (158 to 166 atoms): 98 to 194 s each on 16 vCPUs (AMD EPYC, Intel Xeon).", "r²SCAN+rVV10 relaxation of a molecule in our DFT code, with the learned potential PET-MAD choosing the steps (8 atoms): 21 s on 8 vCPUs (AMD EPYC).", "r²SCAN+rVV10 single point of a molecule in our DFT code, with a search for lower electronic states (8 atoms): 20 s on 8 vCPUs (AMD EPYC).", "r²SCAN+rVV10 search for saddles and their ends in our DFT code, with the learned potential PET-MAD choosing the steps (166 atoms): 4,919 s on 16 vCPUs (AMD EPYC).", "rev-vdW-DF2 single point of a molecule in our DFT code, with a search for lower electronic states (8 atoms): 14 s on 8 vCPUs (AMD EPYC).", "RPBE single point of a molecule in our DFT code, with a search for lower electronic states (8 atoms): 6 s on 8 vCPUs (AMD EPYC).", "HSE06-D3(BJ) single point of a molecule in our DFT code, with a search for lower electronic states (8 atoms): 18 s on 8 vCPUs (AMD EPYC).", "rev-vdW-DF2 single point in our DFT code, with a search for lower electronic states, 2 runs (158 to 166 atoms): 78 to 92 s each on 16 vCPUs (AMD EPYC).", "RPBE single point in our DFT code, with a search for lower electronic states, 2 runs (158 to 166 atoms): 59 to 91 s each on 16 vCPUs (AMD EPYC).", "HSE06-D3(BJ) single point in our DFT code, with a search for lower electronic states, 2 runs (158 to 166 atoms): 21 to 28 s each on one H200.", "rev-vdW-DF2 single points on 3 structures in our DFT code, with a search for lower electronic states (166 atoms): 367 s on 16 vCPUs (Intel Xeon).", "RPBE single points on 3 structures in our DFT code, with a search for lower electronic states (166 atoms): 226 s on 16 vCPUs (AMD EPYC).", "HSE06-D3(BJ) single points on 3 structures in our DFT code, with a search for lower electronic states (166 atoms): 87 s on one H200.", "r²SCAN+rVV10 force constants by finite differences in our DFT code, 4 runs (158 to 166 atoms): 340 to 1,013 s each on 16 vCPUs (AMD EPYC).", "r²SCAN+rVV10 force constants by finite differences in our DFT code (8 atoms): 106 s on 8 vCPUs (AMD EPYC).", "search for the lowest product with the learned potential PET-MAD and D3(BJ) (166 atoms): 358 s on 16 vCPUs (AMD EPYC).", "ωB97M-V single point in our DFT code, with a search for lower electronic states (166 atoms): 76 s on one H200.", "single points of a molecule or a capped cluster in HSE06-D3(BJ), ωB97M-V, r²SCAN+rVV10, in a triple-zeta basis, in our DFT code, 5 runs (8 to 29 atoms): 7 to 48 s each on 8 vCPUs (AMD EPYC)."]}